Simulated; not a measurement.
{"formula": "UCu2Si2", "space_group": "I4/mmm", "property": "altermagnetism and spin splitting", "method": {"name": "r²SCAN", "program": "dft", "known_error": "Its classing of a given order agreed with a second analysis for all 137 antiferromagnets in our tests, so it is as sure as the calculated order and structure."}, "notes": ["These values belong to the calculated collinear order, which may well not be the real one, and another order would have others.", "The values leave out spin–orbit coupling.", "The remaining notes are on the crystal's structure and ground state.", "A partly filled 5f shell has several states in r²SCAN, and a calculation can end in one that is up to 0.1 eV per atom above the lowest, with another gap and another ranking of the magnetic orders. In our tests, r²SCAN's volumes for metals with moments on uranium ran from 4% too small to 7% too large.", "The moments on uranium are the spins alone, without the orbital moment, which opposes the spin and is usually as large or larger. The real moments on uranium, and their order, may be quite different, and in many such metals they vanish.", "DFT can miss strong correlation in the 5f bands of uranium, so the real states at the Fermi level may be quite different.", "r²SCAN can give a metal moments that are too large, or that the real one lacks, and can choose the wrong order."], "structure": {"cell": {"a": 3.983, "c": 9.992}, "sites": [["U", "2a", 0, 0, 0], ["Cu", "4d", 0, 0.5, 0.25], ["Si", "4e", 0, 0, 0.3807]], "relaxed_in": "r²SCAN", "starting_structure": "a measured one from the Crystallography Open Database"}, "values": {"is_altermagnet": false, "largest_spin_moment_within_a_sphere_μB": 2.34}, "measured": ["Measured: ordered moment 2 μB (for U, neutron powder diffraction)."], "ground_state": {"method": "r²SCAN", "program": "dft", "energy_above_hull_meV_per_atom": 0, "magnetic_order": "antiferromagnetic"}, "notes_on_the_results": {"notes": ["In the calculated order, spins are parallel out to 5.63 Å, and opposed in all of the U–U pairs at 5.74 Å and in none at 7.97 Å. The real crystal's pattern can be another.", "It isn't an altermagnet, since a translation takes one spin's atoms to the other's, which makes the two spins' bands the same at every k-point. None of the orders that were searched is one."]}}